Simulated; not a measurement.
{"formula": "Li2Tl3InBr6", "space_group": "C2/m", "property": "refractive index and optical absorption", "method": {"name": "r²SCAN+rVV10 by independent particles, moved to HSE06's gap, without excitons, local fields, phonons or spin–orbit coupling", "program": "dft", "known_error": "In our tests on 54 crystals with direct gaps over 1.2 eV, it missed the refractive index measured below the gap by 3% on average, while Abbe numbers were about a quarter too high, and absorption near the edge was often only half the measured."}, "notes": ["If p, d or f levels of Tl form a band edge, spin–orbit coupling mixes them, which can brighten a weak or forbidden transition, though not one that parity forbids, and can shrink the spread between polarisations.", "The onsets share the error of HSE06's gap. In our tests on 150 semiconductors to which it gave 1 to 4 eV, HSE06 missed the measured gap by 0.3 eV on average, and was up to about 1 eV too narrow in ionic ones.", "In our tests on five halides of Tl or Pb, HSE06's gap with the coupling was 0.4 to 1.0 eV narrower than the measured one.", "Coordinates of k are in the reciprocal axes of the conventional cell.", "The remaining notes are on the crystal's structure and ground state.", "Without spin–orbit coupling, the gap in r²SCAN+rVV10 of a halide of Tl or Pb is typically about 10% too narrow.", "With spin–orbit coupling a gap in r²SCAN+rVV10 is usually too narrow, so it needn't be nearer the real one than the gap without."], "caution": "Some of these results are doubtful; see the notes after them.", "values": {"refractive_index_at_long_wavelengths": 2.2, "electronic_permittivity": 4.83, "refractive_index_at_589_nm": 2.35, "refractive_index_at_589_nm_by_polarisation": {"along b": 2.32, "at 39° from c": 2.34, "at 25° from a": 2.39}, "birefringence_at_long_wavelengths": 0.046, "birefringence_at_589_nm": 0.069, "abbe_number": null, "onset_of_direct_absorption_at_1_per_μm_eV": 2.49, "onset_above_band_gap_eV": 0.2, "onset_of_direct_absorption_at_10_per_μm_eV": 3.2, "direct_absorption_at_589_nm_per_μm": 0, "efficiency_of_an_ideal_solar_cell_0.5_μm_thick_by_direct_absorption_percent": 11.4}, "structure": {"cell": {"a": 19.084, "b": 4.343, "c": 8.912, "beta": 103.54}, "sites": [["Li", "4i", 0.3205, 0, 0.149], ["Tl", "2a", 0, 0, 0], ["Tl", "4i", 0.3436, 0, 0.6699], ["In", "2c", 0, 0, 0.5], ["Br", "4i", 0.1787, 0, 0.619], ["Br", "4i", 0.1794, 0, 0.0649], ["Br", "4i", 0.4627, 0, 0.2336]], "relaxed_in": "r²SCAN+rVV10", "starting_structure": "a calculated one from the Alexandria database"}, "ground_state": {"method": "r²SCAN+rVV10", "program": "dft", "energy_above_hull_meV_per_atom": 61, "magnetic_order": "none"}, "notes_on_the_results": {"notes": ["Every transition is moved up by 0.42 eV, which makes the least direct gap 2.44 eV, as in HSE06. The band gap in HSE06 is 2.29 eV, and without phonons nothing is absorbed between the two.", "The transition across r²SCAN+rVV10's least direct gap, at the zone-boundary point k = (0.5, 0.5, 0), is weak: its Kane energy 2|p|²/m is 0.62 eV, as a mean over polarisations. The first transition at that point whose mean Kane energy is 1 eV or more lies 0.56 eV higher.", "Some polarisation reaches 1 per μm at 2.46 eV, and at 2.56 eV all of them do, a spread of 0.09 eV. The first polarisation lies along b and the last at 44° from c, 90° apart.", "Up to 9 eV, the mean ε₂, smoothed by 0.1 eV, has peaks of 1.7 at 3.3 eV and 7.4 at 5.4 eV.", "The mean index rises by 0.1854 from 656 to 486 nm, for an Abbe number of 7.3, which doesn't count, since the crystal absorbs at or near those wavelengths.", "Sunlight (AM1.5G) offers 9.2 mA/cm² above the band gap of 2.29 eV, of which a film 500 nm thick on a mirror, with no reflection at its front, absorbs 6.2 by direct transitions. With only the radiative loss of a perfect absorber with that gap, a film's efficiency would be 11.4%.", "Spin–orbit coupling, which is left out, narrows the least direct gap by 0.13 eV, and may move the onsets by as much.", "The remaining notes are on the crystal's structure and ground state.", "The crystal's relaxation moved far from the starting structure."]}, "run_times": {"this_property": ["HSE06 single point with band energies (12 atoms, 36 k-points, bands at 2 k-points): 38 s on 16 vCPUs (Intel Xeon).", "r²SCAN+rVV10 single point with independent-particle optics (12 atoms, 60 k-points, 30-point k-mesh for the optics, 114 bands, k·p interpolation between the k-points): 49 s on 4 vCPUs (Intel Xeon).", "r²SCAN+rVV10 single point with independent-particle optics (12 atoms, 60 k-points, 1 k-point for the optics, 23 empty bands): 33 s on 4 vCPUs (Intel Xeon).", "Together these used 16 vCPU-minutes."]}}